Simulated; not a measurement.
{"formula": "Li5SbO5", "space_group": "C2/m", "property": "effective masses", "method": {"name": "r²SCAN without spin–orbit coupling or phonons, as the bare bands' conductivity masses, averaged over each edge's carriers at 300 K", "program": "The DFT code and BoltzTraP2 26.3.1", "known_error": "In our tests against HSE06 with spin–orbit coupling, r²SCAN's mean masses were 8% off for the electrons of 12 semiconductors and 13% off for the holes of nine, which were mostly too light."}, "notes": ["A carrier's mass is the harmonic mean over directions.", "The distance to the next band is the least at one k-point, among the states within 0.1 eV of the edge.", "Coordinates of k are in the reciprocal axes of the conventional cell.", "The remaining notes are on the crystal's structure and ground state.", "The gap in r²SCAN is typically 20 to 30% too narrow, by our tests."], "values": {"electron_mass_mₑ": 0.56, "electron_masses_by_direction_mₑ": {"along b": 0.5, "at 12° from the normal to the ab plane": 0.52, "at 12° from a": 0.72}, "electron_density_of_states_mass_mₑ": 0.56, "effective_density_of_conduction_states_at_300_K_per_cm3": 1.1e+19, "conduction_bottom_at": "Γ", "distance_to_the_next_conduction_band_eV": 2.07, "hole_mass_mₑ": 1.9, "hole_masses_by_direction_mₑ": {"along c": 0.93, "along b": 3.5, "normal to the bc plane": 4.4}, "hole_density_of_states_mass_mₑ": 3.8, "effective_density_of_valence_states_at_300_K_per_cm3": 1.8e+20, "valence_top_at": "zone-boundary point k = (1, 0, 0)", "distance_to_the_next_valence_band_eV": 0.01}, "structure": {"cell": {"a": 9.676, "b": 4.006, "c": 5.794, "beta": 108.88}, "sites": [["Li", "2a", 0, 0, 0], ["Li", "4i", 0.2867, 0, 0.1555], ["Li", "4i", 0.3108, 0, 0.6401], ["Sb", "2c", 0, 0, 0.5], ["O", "2d", 0, 0.5, 0.5], ["O", "4i", 0.1446, 0, 0.3264], ["O", "4i", 0.1571, 0, 0.8174]], "relaxed_in": "r²SCAN", "starting_structure": "a measured one from the Crystallography Open Database"}, "ground_state": {"method": "r²SCAN", "program": "dft", "energy_above_hull_meV_per_atom": 0, "magnetic_order": "none"}, "run_times": {"this_property": ["r²SCAN single point with band energies (11 atoms, 100 k-points, bands at 138 k-points): 12 s on 4 vCPUs (AMD EPYC).", "r²SCAN single point with band energies, 4 runs (11 atoms, 100 k-points): from 6 s (bands at 304 k-points) to 8 s (bands at 260 k-points) on 16 vCPUs (AMD EPYC), summing to 27 s.", "BoltzTraP2, band interpolation and Boltzmann transport (11 atoms, 4 bands, 662 irreducible k-points): 9 s on 4 vCPUs (AMD EPYC).", "Together these used 8.6 vCPU-minutes."]}}